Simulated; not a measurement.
{"formula": "Ta2NiS4", "space_group": "P-3m1", "property": "plasma frequency and Fermi velocity", "method": {"name": "r²SCAN+rVV10", "program": "The DFT code and BoltzTraP2 26.3.1", "known_error": "In our tests on 28 metals, its plasma frequencies missed the measured ones by 13% in the median and were mostly too high, most of all in the magnets Fe and FeSn, at 1.7 and 2.6 times the measured."}, "notes": ["BoltzTraP2 interpolated the bands from 924 irreducible k-points. The sums over the Fermi surface are at 300 K, without spin–orbit coupling, averaged over magnetic domains. The plasma frequency is Drude's, unscreened. All electrons are taken to have one mean free path λ, which isn't calculated. Correlations that make electrons heavier are left out.", "These are the figures of the magnetic order that is given, and can change much with that order.", "The remaining notes are on the crystal's structure and ground state.", "Without a U, r²SCAN+rVV10 can turn an insulating sulfide or selenide with moments into a metal, as r²SCAN did GaV₄S₈ in our tests, though most such metals had no gap in HSE06 either.", "r²SCAN+rVV10 can give a metal moments that are too large, or that the real one lacks, and can choose the wrong order."], "caution": "Some of these results are doubtful; see the notes after them.", "values": {"plasma_frequency_eV": 1.3, "rms_fermi_velocity_1e5_m_per_s": 2.48, "resistivity_times_mean_free_path_1e-16_ohm_m2": 94.4, "lowest_plasma_frequency_eV": 0.5, "highest_plasma_frequency_eV": 1.55, "resistivity_times_mean_free_path_along_best_axis_1e-16_ohm_m2": 66.7, "resistivity_times_mean_free_path_along_worst_axis_1e-16_ohm_m2": 561}, "structure": {"cell": {"a": 3.336, "c": 11.994}, "sites": [["Ni", "1a", 0, 0, 0], ["Ta", "2c", 0, 0, 0.2477], ["S", "2d", "1/3", "2/3", 0.116], ["S", "2d", "1/3", "2/3", 0.3758]], "relaxed_in": "r²SCAN+rVV10", "starting_structure": "a calculated one from the Materials Project"}, "ground_state": {"method": "r²SCAN+rVV10", "program": "dft", "energy_above_hull_meV_per_atom": 66, "magnetic_order": "antiferromagnetic"}, "notes_on_the_results": {"notes": ["The plasma frequency is 1.55 eV in the ab plane and 0.50 along c, with a root mean square of 1.30. On their own k-mesh, these sums have 0.17 states per eV and atom at the Fermi level.", "The resistivity times λ is 66.7 × 10⁻¹⁶ Ω m² in the ab plane and 561 along c, with a harmonic mean of 94.4.", "In this method it has few carriers, whose number rests on a slight overlap of the bands, so these figures are only rough.", "The remaining notes are on the crystal's structure and ground state.", "In its magnetic order, a distortion strains the crystal by up to 0.3% and shifts atoms by up to 0.06 Å, which is averaged out in the structure that is given."]}, "run_times": {"this_property": ["r²SCAN+rVV10 single point with band energies, 9 runs (28 atoms, 288 k-points, spin-polarised): from 1.8 min (bands at 50 k-points) to 4.4 min (bands at 336 k-points) on 16 vCPUs (AMD EPYC), summing to 31 min.", "BoltzTraP2, band interpolation and Boltzmann transport, 4 runs (28 atoms, 16 bands): from 4 s (50 irreducible k-points) to 9 s (924 irreducible k-points) on 4 vCPUs (AMD EPYC), summing to 21 s.", "Together these used 8.2 vCPU-hours."]}}